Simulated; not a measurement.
{"formula": "TiIrGe", "space_group": "Pnma", "property": "surface energy and work function", "of": {"face": "(1 0 1)", "termination": "Ge, with Ti at 0.11 Å beneath it as cut"}, "method": {"name": "r²SCAN on a slab", "program": "dft", "known_error": "In our r²SCAN tests, work functions were 0.2 eV too low on average and up to 0.7 (37 faces of 16 crystals), and five elements' mean surface energies within 21% of measurement; compounds' are untested."}, "notes": ["The surface stress is rough: in our test on one face of a metal, it went from 0.8 to 1.9 N/m with the mesh and the thickness.", "The cut breaks 15.7 Ti–Ge (2.70 to 2.72 Å), 15.7 Ti–Ir (2.97 to 2.98 Å), 15.7 Ti–Ti (3.28 to 3.42 Å) and 5.2 Ir–Ge (2.43 Å) bonds per nm², for the two new faces together.", "The slab is bare and stoichiometric. A learned potential (PET-OMat) chose its cut and starting positions, from which r²SCAN relaxed it. A reconstruction may have been missed, and no other thickness was tried.", "The values leave out spin–orbit coupling."], "structure": {"cell": {"a": 6.295, "b": 3.943, "c": 7.363}, "sites": [["Ti", "4c", 0.0273, 0.25, 0.188], ["Ir", "4c", 0.1535, 0.25, 0.5612], ["Ge", "4c", 0.2598, 0.25, 0.8791]], "relaxed_in": "r²SCAN", "starting_structure": "a calculated one from the Materials Project", "slab": {"atoms": 36, "thickness_A": 14.4, "surface_cell": {"a": 3.94, "b": 9.69, "gamma": 90.0}}}, "values": {"surface_energy_J_per_m2": 1.85, "work_function_eV": 4.25, "tensile_surface_stress_averaged_over_directions_N_per_m": 1.4, "outer_atoms_move_out_from_slab_middle_A": {"Ge": 0.15}}, "ground_state": {"method": "r²SCAN", "program": "dft", "energy_above_hull_meV_per_atom": 0, "magnetic_order": "none"}, "run_times": {"this_property": ["The learned potential PET-OMat, first guess at the structure, which DFT may not use (12 atoms): 8 s on 4 vCPUs (Intel Xeon).", "The learned potential PET-OMat, screening and relaxations of candidate slabs, 4 runs (at most 112 atoms): from 57 s (1 face) to 4.0 min (13 faces) on 16 vCPUs, summing to 7.3 min.", "r²SCAN relaxation in a fixed cell (24 atoms, 50 k-points, cell with vacuum, 7 steps): 81 s on 4 vCPUs (Intel Xeon 6975P-C).", "r²SCAN relaxation in a fixed cell (36 atoms, 40 k-points, cell with vacuum, 8 steps): 81 s on 16 vCPUs (AMD EPYC).", "r²SCAN single point (24 atoms, 112 k-points, cell with vacuum): 40 s on 16 vCPUs (AMD EPYC).", "r²SCAN single point, 3 runs: from 60 s (12 atoms, 1,176 k-points) to 5.0 min (36 atoms, 84 k-points, cell with vacuum) on 4 vCPUs (Intel Xeon), summing to 7.6 min.", "r²SCAN relaxation in a fixed cell (24 atoms, 60 k-points, cell with vacuum, 8 steps): 59 s on 16 vCPUs (AMD EPYC).", "r²SCAN single point, 2 runs: 17 s (12 atoms, 1,134 k-points) and 36 s (24 atoms, 126 k-points, cell with vacuum) on 16 vCPUs (AMD EPYC).", "Together these used 3.6 vCPU-hours.", "These runs were for 3 cuts of its faces together."]}}